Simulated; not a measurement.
{"material": "amorphous Al₅₈Zr₄₂ oxynitride with 47% N", "nominal_atomic_percent": {"Al": 24.32, "N": 27.29, "O": 30.77, "Zr": 17.61}, "how_its_cells_were_made": "The learned potential PET-MAD-S 1.6 cooled 6 melts of about 99 atoms (starting temperature 3600 to 4100 K) at 79 to 91 K/ps, with its pressure corrected to DFT's, to 45% of their starting temperature, and then to 300 K in a few ps. VASP, in r²SCAN+rVV10 without spin, then relaxed each glass's atoms and volume at 0 K. Springs kept the hot anions from pairing. So fast a quench leaves more disorder than a real glass has, and the composition may really crystallise or unmix.", "cell": "Number 6 of 6. One cell's values scatter about the glass's.", "atoms_in_the_cell": {"Al": 24, "N": 28, "O": 30, "Zr": 18}, "structure": {"method": "A learned potential's quench, last relaxed in r²SCAN+rVV10 by our DFT code.", "cubic_cell_side_angstrom": 10.671, "positions_angstrom": {"Al": [[1.14, 9.6, 7.74], [9.19, 7.24, 2.07], [1.27, 4.21, 5.9], [2.81, 4.08, 8.7], [3.36, 9.29, 3.76], [0.03, 1.58, 1.25], [5.41, 5.17, 10.59], [7.73, 9.14, 7.98], [5.31, 8.13, 6.26], [3.84, 7.02, 1.74], [7.43, 6.31, 4.97], [7.47, 2.71, 7.94], [1.81, 8.74, 10.13], [9.95, 7.86, 9.41], [4.13, 9.42, 0.66], [2.73, 0.6, 1.79], [4.36, 9.74, 8.35], [0.49, 9.47, 2.68], [8.88, 1.18, 6.36], [9.68, 10.49, 10.27], [2.47, 1.48, 7.1], [3.55, 6.35, 4.88], [6.71, 0.34, 10.24], [4.01, 3.19, 5.52]], "N": [[10.06, 10.06, 4.11], [7.93, 8.62, 2.24], [5.38, 8.09, 1.3], [7.96, 9.73, 9.78], [6.7, 2.01, 9.46], [6.12, 6.51, 9.48], [1.09, 0.31, 6.57], [9.85, 1.67, 10.28], [4.17, 0.73, 7.41], [3.14, 7.39, 3.44], [9.62, 4.34, 10.01], [0.88, 6.91, 9.56], [0.18, 9.47, 9.33], [4.83, 9.24, 4.92], [4.5, 5.34, 1.5], [10.22, 10.47, 1.42], [4.37, 10.29, 2.39], [8.99, 7.03, 0.19], [0.27, 7.68, 2.42], [7.13, 0.91, 1.3], [5.95, 9.27, 7.49], [2.27, 2.25, 8.76], [2.73, 8.83, 8.42], [7.13, 4.48, 7.8], [8.65, 10.06, 6.7], [1.94, 10.41, 3.38], [4.98, 10.37, 9.99], [2.22, 2.65, 5.57]], "O": [[4.98, 1.87, 4.84], [9.49, 2.53, 2.14], [4.32, 3.14, 2.82], [1.94, 5.8, 5.38], [7.03, 3.2, 2.57], [1.61, 5.0, 2.05], [3.96, 7.0, 6.48], [6.46, 6.79, 6.33], [10.64, 4.47, 4.71], [4.48, 4.82, 4.81], [4.31, 3.82, 10.01], [8.65, 7.52, 8.21], [9.53, 5.46, 2.51], [7.47, 4.61, 4.61], [7.17, 1.69, 6.51], [3.92, 1.74, 0.83], [7.04, 4.55, 0.25], [2.99, 7.88, 0.5], [9.31, 2.39, 7.65], [6.78, 0.11, 3.89], [1.61, 2.05, 1.84], [0.69, 8.14, 6.72], [3.48, 5.76, 8.67], [1.69, 4.21, 10.28], [9.57, 1.95, 4.88], [8.91, 7.17, 4.79], [6.26, 6.69, 3.65], [4.22, 3.75, 7.25], [1.25, 4.59, 7.62], [2.4, 10.19, 0.43]], "Zr": [[2.06, 6.85, 7.79], [3.09, 3.66, 1.2], [6.02, 8.72, 3.11], [5.71, 0.31, 5.97], [4.4, 1.74, 9.38], [5.38, 5.52, 7.64], [9.03, 3.7, 3.75], [0.88, 0.99, 4.72], [7.08, 8.04, 0.11], [7.99, 2.77, 0.53], [0.87, 6.09, 3.5], [8.52, 10.55, 2.67], [0.27, 5.57, 0.34], [5.71, 4.64, 3.11], [9.75, 8.77, 5.63], [0.14, 2.91, 9.0], [8.09, 5.55, 9.22], [5.54, 1.38, 2.67]]}}, "density": {"method": "The volume that VASP's r²SCAN+rVV10 gave after the learned potential's quench.", "known_error": "It was 4% from the measured density (root mean square) in 45 oxide glasses and dense films.", "g_per_cm3": 4.32}, "thermal_conductivity": {"method": "Calculated by the harmonic theory of Allen and Feldman, in r²SCAN+rVV10 without spin, by our plane-wave PAW DFT code. That relaxed the cell's atoms again at its volume, to 0.003 eV/Å, and found its force constants by perturbation theory, at 500 eV and Γ. They were interpolated to 4×4×4 wavevectors, with the long-ranged forces of the Born charges. A mode's diffusivity sums its couplings to the others by the heat flux, and we gave that sum's delta function a Gaussian's standard deviation of 1.4 meV, which is four spacings of the lower half of the modes. The modes have Bose–Einstein statistics, and the structure is frozen at every temperature. Anharmonicity, the long free paths of sound waves, any electrons' heat and a film's interfaces are left out.", "known_error": "It usually reads low, and it failed its check on films. For about 55 bulk oxide glasses at room temperature, it gave a median 0.8 of the measured value, and 0.65 to 1.1 for eight in ten. About a quarter of those were measured as diffusivities, which we multiplied by our own heat capacities. For 19 oxide and nitride films the median was 0.8 too, but that range was 0.5 to 1.6, and it predicted the changes between one laboratory's films no better than assuming none. In–Zn and In–Ga–Zn oxides read 0.45 to 0.75, and no oxide of Hf or Zr could be checked. Other temperatures are nearly unchecked, and the cold values can be much lower still, as Si₃N₄'s was at 100 K.", "at_300_k_w_per_m_k": 1.03, "along_x_y_and_z_at_300_k_w_per_m_k": [1.06, 1.07, 0.952], "by_temperature_w_per_m_k": {"100 K": 0.435, "150 K": 0.652, "200 K": 0.817, "250 K": 0.938, "300 K": 1.03, "400 K": 1.14, "500 K": 1.2, "600 K": 1.24}}, "dielectric_response": {"method": "Perturbation theory in r²SCAN+rVV10 by our DFT code, on a shifted 2×2×2 mesh, with the ions' part from the harmonic modes at Γ. One soft mode can dominate that part in a cell.", "known_error": "These weren't themselves checked against measurements. In 356 oxide cells both constants were a median 2% above those of a method in VASP, whose static constant erred by about 25% against measured oxides. That one was 1.6 to 1.8 times too high for five of nine films with much La or Zr, and only 0.4 to 0.6 of the four highest measured constants, those of Nb₂O₅, SrTa₂O₆, LaLuO₃ and a bismuth borate.", "electronic_dielectric_constant": 4.84, "static_dielectric_constant": 17.7, "mean_born_charges_e": {"Al": 2.73, "N": -2.86, "O": -2.4, "Zr": 4.8}}, "run_times": ["r²SCAN+rVV10 relaxation, perturbation theory with a field and Allen–Feldman sums in our DFT code (100 atoms): 422 s on 16 vCPUs (AMD EPYC)."]}